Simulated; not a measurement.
{"formula": "Ga2O3", "space_group": "R-3c", "property": "a dopant's or impurity's charge states, levels and formation energy", "of": {"defect": "Li on Ga's site"}, "series": ["Guests on Ga's site in Ga2O3 (R-3c)", "Li on Ga's site in different crystals"], "results": {"r²SCAN": {"method": {"name": "r²SCAN supercell at one k-point, searched from several starting structures in PBEsol, corrected for its size, and set against HSE06's band edges, with the energies of the states that are stable or nearly so from a larger supercell of 190 atoms", "program": "VASP 6.6.1 for the supercells and the alignment of the band edges, and our DFT code for the host's permittivities, gap in HSE06 and competing phases, with our own scripts for the search, the relaxations and the size correction", "known_error": "As it's run here, against 16 measured levels of s and p elements on a site (12 in Si or Ge), this method was 0.09 eV off on average, or 7% of the gap (34% at worst), where guessing mid-gap is 31% off. That passed our mark. It gave no value for 2 more. The tests of the method as it's run here weren't blind: the calculation, and our rules for which values count, were refined after results on those cases had been seen, though nothing was fitted to them. Localised holes have come out as much as 0.8 eV too deep, which for Zn in Ga₂O₃ was 108% of the measured depth. Formation energies were checked only for 8 interstitial 3d metals in Si, and were 0.43 eV (16%) from measured ones on average, and mostly too low.", "formation_energies": "They are VASP's, all raised by 0.01 eV, which is our DFT code's difference from it on single points at a charge of −2, each with its own elements. That is because VASP's PAW files here are lighter."}, "values": {"host_band_gap_in_HSE06_eV": 4.64, "stable_charges": [2, 0, -1, -2], "further_charges_may_be_stable": true, "transition_levels": [{"charges": "+2/0", "above_valence_band_eV": 0.7, "below_conduction_band_eV": 3.93}, {"charges": "0/-1", "above_valence_band_eV": null, "below_conduction_band_eV": null}, {"charges": "-1/-2", "rests_on": "the carrier's orbital in the distorted cell without it, which avoids self-interaction", "above_valence_band_eV": 1.67, "below_conduction_band_eV": 2.96, "kind": "hole localised at the defect"}], "formation_energy_with_fermi_level_at_valence_band_top_eV": {"+2": 3.04, "+1": 3.95, "0": 4.45, "-1": 5.49, "-2": 7.16}, "formation_energy_with_fermi_level_in_mid_gap_eV": 2.52, "growth_for_these_energies": {"chemical_potentials_from_elements_at_0_K_eV": {"Li": 0.0, "Ga": 0.0}}, "unpaired_electrons": {"+2": 2, "0": 0, "-1": 1, "-2": 0}, "capture_of_a_carrier": {"charge_before": -1, "captures": "electron", "zero_phonon_line_eV": 2.97, "relaxation_energy_eV": 1.21, "mean_phonon_energy_meV": 56, "huang_rhys_factor": 21.5, "classical_barrier_to_nonradiative_capture_eV": 0.64, "emission_peak_if_radiative_eV": 1.76, "emission_width_at_300_K_eV": 0.69}}, "bader_charges": {"method": "Bader's partition of r²SCAN's density in our DFT code, on VASP's structures and spins, in units of e. They are usually much smaller than formal charges.", "by_the_cell's_charge": {"+2": {"guest": 0.88, "atom_that_it_replaces": 2.01, "nearest_neighbours": [{"element": "O", "count": 5, "mean_charge": -1.05, "in_the_perfect_crystal": -1.34}]}, "0": {"guest": 0.89, "atom_that_it_replaces": 2.01, "nearest_neighbours": [{"element": "O", "count": 5, "mean_charge": -1.11, "in_the_perfect_crystal": -1.34}]}, "−2": {"guest": 0.9, "atom_that_it_replaces": 2.01, "nearest_neighbours": [{"element": "O", "count": 6, "mean_charge": -1.36, "in_the_perfect_crystal": -1.34}]}}}, "second_code": {"method": "Our DFT code repeated the stable states in r²SCAN as single points on VASP's structures and spins, with its own PAW files and its own energies of the elements. It then searched each for a lower electronic state, with the spin free and the atoms held. The structures, the band edges, any change in a larger supercell and any hydrogen-like estimate are taken from the first calculation, so those aren't checked. For a localised carrier only the closed shell at its structure was repeated, since its energy is taken from that.", "levels_above_valence_band": {"(+2/0)": {"VASP_eV": 0.7, "dft_eV": 0.78, "difference_as_percent_of_the_gap": 1.5}, "(−1/−2)": {"VASP_eV": 1.67, "dft_eV": 1.65, "difference_as_percent_of_the_gap": -0.4}}, "formation_energy_from_the_elements_in_mid_gap": {"VASP_eV": 2.51, "dft_eV": 2.52, "difference_as_percent": 0.4}, "search_by_charge": {"+2": "It found no state more than 0.05 eV lower.", "0": "It found no state more than 0.05 eV lower.", "−2": "It found no state more than 0.05 eV lower."}}}, "HSE06": {"method": {"name": "HSE06 supercell at one k-point, with the atoms relaxed from where r²SCAN left them after a search in PBEsol, and also from where the other hybrid did, and corrected for its size, with r²SCAN's changes of energy in a larger supercell of 190 atoms", "program": "Our DFT code, after the semilocal runs in VASP 6.6.1, with our own scripts for the search, the relaxations and the size correction", "known_error": "As it's run here, against 18 measured levels of s and p elements on a site (13 in Si or Ge), this method was 0.08 eV off on average, or 9% of the gap (36% at worst), and mostly too high, where guessing mid-gap is 32% off. That passed our mark. The tests of the method as it's run here weren't blind: the calculation, and our rules for which values count, were refined after results on those cases had been seen, though nothing was fitted to them. It usually binds a localised hole less deeply than the study in r²SCAN does."}, "values": {"host_band_gap_eV": 4.64, "stable_charges": [3, 0, -2], "further_charges_may_be_stable": true, "transition_levels": [{"charges": "+3/0", "above_valence_band_eV": 0.7, "below_conduction_band_eV": 3.94}, {"charges": "0/-2", "above_valence_band_eV": 1.45, "below_conduction_band_eV": 3.19}]}}, "DD-RSH-CAM": {"method": {"name": "DD-RSH-CAM supercell at one k-point, with the atoms relaxed from where r²SCAN left them after a search in PBEsol, and corrected for its size, with r²SCAN's changes of energy in a larger supercell of 190 atoms", "program": "Our DFT code, after the semilocal runs in VASP 6.6.1, with our own scripts for the search, the relaxations and the size correction", "known_error": "As it's run here, against 16 measured levels of s and p elements on a site (13 in Si or Ge), this method was 0.10 eV off on average, or 10% of the gap (42% at worst), and mostly too high, where guessing mid-gap is 31% off. That passed our mark. It gave no value for 2 more. The tests of the method as it's run here weren't blind: the calculation, and our rules for which values count, were refined after results on those cases had been seen, though nothing was fitted to them. Localised holes have come out over 1 eV too deep, which for Li in MgO is over 150% of the measured depth."}, "values": {"host_band_gap_eV": 5.89, "stable_charges": [3, 0, -2], "further_charges_may_be_stable": true, "transition_levels": [{"charges": "+3/0", "above_valence_band_eV": 1.65, "below_conduction_band_eV": 4.24}, {"charges": "0/-2", "above_valence_band_eV": 2.32, "below_conduction_band_eV": 3.57}]}}}, "agreement": "The functionals r²SCAN, HSE06 and DD-RSH-CAM agree that this defect can turn positive (a donor level) or negative (an acceptor level), but not on its charges: in r²SCAN it is stable at a charge of +2, 0, −1 and −2; in HSE06 and DD-RSH-CAM at +3, 0 and −2. A level counts here however deep it is, and needn't dope the crystal. In r²SCAN a state at a disputed charge isn't counted, so that difference may not be real. Further charges may be stable in each. Of the levels that can be compared, (+3/0) differs most: HSE06 and DD-RSH-CAM put it 15% and 28% of the way up their gaps, and differ by 13% of the gap. Levels that aren't settled in r²SCAN are left out of this comparison, and may differ more. These results aren't independent: the hybrids start from r²SCAN's structures and spins, or from each other's, and try no other charge, and r²SCAN takes HSE06's band edges.", "formation_energy_from_the_elements_in_mid_gap": {"about": "The guest comes from its element at 0 K, and any atom that it replaces returns to its own, so no compound limits their chemical potentials. The Fermi level is in the middle of HSE06's gap, and each method has its own lowest charge there. The elements have r²SCAN's structures and magnetic orders in each method, but for weak moments and moves worth under 0.05 eV, and any change that r²SCAN found in a larger supercell is added in each. Unless it's noted otherwise, the r²SCAN and rev-vdW-DF2 values are VASP's, shifted by our DFT code's difference from it on single points in r²SCAN. The HSE06 value comes from the same code and supercells as its levels, with no dispersion forces. The rev-vdW-DF2 value comes from single points in VASP on r²SCAN's structures and spins, at each charge within 0.5 eV of the lowest in r²SCAN. HSE06's and rev-vdW-DF2's formation energies haven't been checked against measurements.", "r²SCAN": {"program": "VASP, shifted towards our DFT code", "charge": -2, "energy_eV": 2.52}, "HSE06": {"program": "our DFT code", "charge": -2, "energy_eV": 2.51, "by_charge_with_fermi_level_at_valence_band_top_eV": {"+3": 2.15, "0": 4.26, "−2": 7.15}}, "rev-vdW-DF2": {"program": "VASP, shifted towards our DFT code", "charge": -2, "energy_eV": 2.27}, "agreement": {"on_the_sign": "they agree", "spread_eV": 0.25, "spread_as_percent_of_the_mean_size": 10}}, "explaining_quantities": {"about": "These are for the first supercell, and the charges that came out stable, except those whose energy is only an estimate. Each functional relaxes from the last one's structure, and stops once it's predicted to gain under 8 meV more (16 in r²SCAN, after its first step), so distances may be a few hundredths of an Å off its own minimum, or still the last one's. One k-point can split bonds that should be equal, by as much as 6% for a soft centre in a narrow gap, and so a splitting of that size doesn't show a real distortion. A guest's move off its site may be false too. Orbitals are Kohn–Sham ones at the supercell's one k-point, which misses the band edges, and count from that functional's own valence-band top with no correction for the cell's charge, so they aren't transition levels. The nearest atoms needn't all be bonded.", "host_band_edges_on_r²SCAN's_structure_with_the_mean_potentials_aligned": {"r²SCAN": {"valence_band_top_eV": 0.0, "conduction_band_bottom_eV": 3.54}, "HSE06": {"valence_band_top_eV": -0.8, "conduction_band_bottom_eV": 3.83}}, "host_static_permittivity_in_r²SCAN_principal_values": [12.3, 12.3, 18.1], "r²SCAN": {"moments_and_shares": "within VASP's atomic spheres", "nearest_atoms_of_the_replaced_atom_Å": {"O": [1.93, 1.93, 1.93, 2.07, 2.07, 2.07]}, "by_charge": {"+2": {"nearest_atoms_Å": {"O": [1.8, 1.8, 1.83, 1.94, 2.13, 2.33]}, "guest_off_its_site_Å": 0.59, "largest_move_of_a_host_atom_Å": 1.81, "the_cell's_moment_μB": 2, "moment_on_the_guest_μB": 0.01, "highest_filled_orbital": {"eV": -0.03, "percent_on_the_guest": 1}, "lowest_empty_orbital": {"eV": 0.6, "percent_on_the_guest": 2}}, "0": {"nearest_atoms_Å": {"O": [1.86, 1.91, 1.93, 1.99, 2.12, 2.36]}, "guest_off_its_site_Å": 0.28, "largest_move_of_a_host_atom_Å": 0.85, "the_cell's_moment_μB": 0, "highest_filled_orbital": {"eV": 0.16, "percent_on_the_guest": 0}, "lowest_empty_orbital": {"eV": 3.78, "percent_on_the_guest": 0}}, "-1": {"nearest_atoms_Å": {"O": [1.86, 1.94, 1.94, 2.24, 2.26, 2.52]}, "guest_off_its_site_Å": 0.23, "largest_move_of_a_host_atom_Å": 0.24, "percent_of_the_trapped_carrier_on_the_guest": 0}, "-2": {"nearest_atoms_Å": {"O": [1.96, 1.97, 1.98, 2.18, 2.18, 2.2]}, "guest_off_its_site_Å": 0.07, "largest_move_of_a_host_atom_Å": 0.15, "the_cell's_moment_μB": 0, "highest_filled_orbital": {"eV": 0.25, "percent_on_the_guest": 0}, "lowest_empty_orbital": {"eV": 4.87, "percent_on_the_guest": 0}}}}, "HSE06": {"moments_and_shares": "Hirshfeld's and Voronoi's, in our DFT code", "nearest_atoms_of_the_replaced_atom_Å": {"O": [1.93, 1.93, 1.93, 2.07, 2.07, 2.07]}, "by_charge": {"+4": {"is_settled": false, "nearest_atoms_Å": {"O": [1.83, 1.84, 1.88, 1.93, 2.47], "Ga": [2.5]}, "guest_off_its_site_Å": 0.77, "largest_move_of_a_host_atom_Å": 1.64, "the_cell's_moment_μB": 0, "highest_filled_orbital": {"eV": 0.05, "percent_on_the_guest": 1}, "lowest_empty_orbital": {"eV": 5.21, "percent_on_the_guest": 2}}, "+3": {"nearest_atoms_Å": {"O": [1.78, 1.78, 1.85, 1.93, 1.99, 2.12]}, "guest_off_its_site_Å": 0.59, "largest_move_of_a_host_atom_Å": 1.98, "the_cell's_moment_μB": 1, "moment_on_the_guest_μB": 0.01, "highest_filled_orbital": {"eV": 0.17, "percent_on_the_guest": 2}, "lowest_empty_orbital": {"eV": 1.86, "percent_on_the_guest": 2}}, "0": {"nearest_atoms_Å": {"O": [1.87, 1.92, 1.94, 2.0, 2.13, 2.43]}, "guest_off_its_site_Å": 0.3, "largest_move_of_a_host_atom_Å": 0.88, "the_cell's_moment_μB": 0, "highest_filled_orbital": {"eV": 0.13, "percent_on_the_guest": 1}, "lowest_empty_orbital": {"eV": 5.51, "percent_on_the_guest": 0}}, "-2": {"nearest_atoms_Å": {"O": [1.97, 1.98, 1.98, 2.2, 2.2, 2.22]}, "guest_off_its_site_Å": 0.09, "largest_move_of_a_host_atom_Å": 0.15, "the_cell's_moment_μB": 0, "highest_filled_orbital": {"eV": 0.21, "percent_on_the_guest": 1}, "lowest_empty_orbital": {"eV": 5.99, "percent_on_the_guest": 0}}}}, "DD-RSH-CAM": {"moments_and_shares": "Hirshfeld's and Voronoi's, in our DFT code", "nearest_atoms_of_the_replaced_atom_Å": {"O": [1.93, 1.93, 1.93, 2.07, 2.07, 2.07]}, "by_charge": {"+4": {"is_settled": false, "nearest_atoms_Å": {"O": [1.83, 1.83, 1.88, 1.96, 2.48], "Ga": [2.51]}, "guest_off_its_site_Å": 0.75, "largest_move_of_a_host_atom_Å": 1.67, "the_cell's_moment_μB": 0, "highest_filled_orbital": {"eV": 0.02, "percent_on_the_guest": 1}, "lowest_empty_orbital": {"eV": 6.65, "percent_on_the_guest": 1}}, "+3": {"nearest_atoms_Å": {"O": [1.78, 1.79, 1.86, 1.97, 2.0, 2.15]}, "guest_off_its_site_Å": 0.57, "largest_move_of_a_host_atom_Å": 2.0, "the_cell's_moment_μB": 1, "moment_on_the_guest_μB": 0.01, "highest_filled_orbital": {"eV": 0.08, "percent_on_the_guest": 2}, "lowest_empty_orbital": {"eV": 4.14, "percent_on_the_guest": 2}}, "0": {"nearest_atoms_Å": {"O": [1.89, 1.92, 1.96, 2.01, 2.14, 2.46]}, "guest_off_its_site_Å": 0.31, "largest_move_of_a_host_atom_Å": 0.89, "the_cell's_moment_μB": 0, "highest_filled_orbital": {"eV": 0.12, "percent_on_the_guest": 1}, "lowest_empty_orbital": {"eV": 6.92, "percent_on_the_guest": 0}}, "-2": {"nearest_atoms_Å": {"O": [1.99, 2.0, 2.0, 2.24, 2.23, 2.25]}, "guest_off_its_site_Å": 0.11, "largest_move_of_a_host_atom_Å": 0.15, "the_cell's_moment_μB": 0, "highest_filled_orbital": {"eV": 0.17, "percent_on_the_guest": 1}, "lowest_empty_orbital": {"eV": 7.32, "percent_on_the_guest": 0}}}}}, "structure": {"host": {"relaxed_in": "r²SCAN", "relaxed_by": "our DFT code", "cell": {"a": 4.986, "c": 13.444}, "sites": [["Ga", "12c", 0, 0, 0.1446], ["O", "18e", 0.3036, 0, 0.25]], "starting_structure": "a measured one from the Crystallography Open Database"}, "defect_in_r²SCAN": {"supercell_vectors_Å": [[-4.986, -8.635, 0.0], [-9.971, 0.0, 0.0], [-4.986, -2.878, -8.962]], "the_16_nearest_atoms_from_the_guest_by_charge_Å": {"+2": [["O", -0.4, -1.36, 1.1], ["O", 0.81, 0.25, -1.59], ["O", -0.46, 1.4, 1.09], ["O", -1.45, 0.23, -1.28], ["O", 1.89, 0.02, 0.98], ["O", 1.26, 1.47, -1.3], ["Ga", 0.38, 0.06, 2.36], ["Ga", -2.11, 1.54, 0.19], ["Ga", 0.28, -2.9, 0.3], ["Ga", -2.14, -1.41, 1.82], ["O", -1.05, -2.77, -1.25], ["O", -3.08, 0.05, 0.97], ["Ga", 2.91, 1.42, 0.26], ["Ga", -2.09, -1.37, -2.1], ["O", -1.37, 2.85, -1.27], ["Ga", 0.35, 2.94, 1.77]], "0": [["O", -1.68, -0.04, -0.78], ["O", 1.28, -1.41, -0.1], ["O", 1.19, 1.28, -0.81], ["O", -0.61, 1.08, 1.56], ["O", 1.72, -0.59, 1.09], ["O", -0.72, -1.57, 1.61], ["Ga", -2.29, 1.16, 0.67], ["Ga", -0.03, -0.26, 2.87], ["Ga", 2.61, 1.23, 0.51], ["Ga", 0.14, 2.65, -1.55], ["O", -1.6, 2.55, -0.73], ["Ga", 0.1, -3.04, 0.78], ["Ga", -2.35, -1.61, -1.54], ["O", -0.64, 1.35, -2.99], ["O", -1.29, -3.02, -0.72], ["Ga", -2.36, 1.2, -2.13]], "-1": [["O", 0.74, -1.58, -0.65], ["O", 0.98, 1.56, -0.61], ["O", -1.82, 0.27, -0.63], ["O", -0.82, -1.22, 1.69], ["O", 1.49, 0.09, 1.7], ["O", -0.9, 1.52, 1.8], ["Ga", -0.03, -2.69, 0.79], ["Ga", 2.38, 1.48, 0.8], ["Ga", 0.0, 0.04, 2.98], ["Ga", -2.55, 1.48, 0.72], ["Ga", 2.44, -1.37, -1.41], ["Ga", -2.5, -1.32, -1.4], ["O", -1.55, -2.79, -0.6], ["Ga", -0.01, 2.94, -1.4], ["O", 3.2, 0.2, -0.6], ["O", -1.01, -1.36, -2.85]], "-2": [["O", 1.03, 1.46, -0.79], ["O", 0.75, -1.64, -0.79], ["O", -1.8, 0.16, -0.79], ["O", 1.55, -0.03, 1.54], ["O", -0.76, 1.35, 1.53], ["O", -0.81, -1.35, 1.54], ["Ga", -0.01, -0.01, 2.76], ["Ga", 2.4, 1.38, 0.64], ["Ga", -2.41, 1.37, 0.64], ["Ga", 0.0, -2.78, 0.64], ["Ga", 0.01, 2.84, -1.55], ["Ga", 2.45, -1.45, -1.55], ["Ga", -2.48, -1.41, -1.55], ["O", 3.26, 0.11, -0.76], ["O", -1.74, 2.76, -0.76], ["O", -1.54, -2.89, -0.76]]}}}, "notes": {"on all the methods": ["Charges from +4 to −2 were calculated, in a supercell of 80 atoms whose images lie 10.0 Å apart. There, at one mean-value k-point, away from Γ, VASP relaxed 105 defect structures with PBEsol, and then, with r²SCAN, the best at each charge that the defect held. A relaxation stops, often at its first step in the second functional, once it is predicted to gain under 4 meV more in the first or 8 meV in the second (16 after its first step), and that gain is counted. One that runs out of steps may have up to 50 meV left. The size correction (after Kumagai and Oba) uses a static permittivity of 12.3 to 18.1 by axis. Of the structures in PBEsol, 52 began from random distortions, at charges of +3, +2, +1, 0 and −2, and eleven of these came to no usable end. Where PBEsol left other forms near the best there, the lowest few were relaxed in r²SCAN too. Last, three in PBEsol began from the best structure of a nearby charge. That stage found no clearly lower state that is counted.", "Only the nearest neighbours are listed, so longer bonds may be left out.", "Every value leaves out spin–orbit coupling, which in r²SCAN hardly changes the host's gap.", "The host was relaxed with its symmetry kept. On a coarser k-mesh that both codes took, VASP's gap with the supercell's PAW files differs from our DFT code's in HSE06 by −0.019 eV (−0.4%), and in DD-RSH-CAM by −0.041 eV (−0.7%). The conduction-band bottom is set by our DFT code's gap, so depths below it from VASP's cells would change by as much against VASP's own.", "DD-RSH-CAM's share of exact exchange comes from the electronic permittivity in r²SCAN, and wasn't made self-consistent. Fitted to the screening in the random-phase approximation on r²SCAN's bands, its inverse range is 1.53 Å⁻¹.", "The search can still miss a lower structure. In 91 settled defects of a random sample, twelve further random starting structures at each charge that they held lowered the least energy at some Fermi level by over 0.1 eV in 11, in r²SCAN's first supercell. The median of those falls was 0.4 eV (17% of the gap), and the largest 1.9 eV. Counting unstable charges too, 27 of 424 states fell by over 0.1 eV. This record's values include no such further random structures.", "To scale any error here, 0.1 eV is 2.2% of this crystal's gap in HSE06. The tests and other runs of ours that the methods' notes cite mostly used earlier builds of the programs."], "on r²SCAN": ["Aligned by the mean electrostatic potential, HSE06's valence-band top lies 0.80 eV below r²SCAN's, and its conduction-band bottom 0.29 eV above r²SCAN's, whose gap is 3.54 eV with the supercell's settings. Unless it is said below, a deep level stays put while those edges move, so its depth changes by that edge's shift.", "With r²SCAN, VASP also relaxed the states that are stable or nearly so in a larger supercell, of 190 atoms whose images lie 13.3 Å apart, and corrected them likewise. That changed their energies by +0.08 eV at +2, +0.06 eV at +1, +0.07 eV at 0, −0.04 eV at −1 with the hole trapped and −0.05 eV at −2. The results include those changes, while the structures and the relaxation that follows a capture are the first cell's. Any other charge takes the change of the nearest one that was repeated without a trapped carrier. Counting from the valence-band top, the first cell alone gave (+2/0) at 0.71 eV; (0/−1) unsettled at 1.15 eV; (−1/−2) at 1.68 eV.", "The level (+2/0) takes more than one electron at once (negative U), and there the charge +1 lies 0.21 eV higher. The level (0/−1) isn't settled, since if the localised hole comes out too deep, it comes out too near the valence band. The crossing (0/−2) doesn't depend on that, and lies 1.36 eV above the valence-band top. At the level (−1/−2) the hole is localised on a single O (one with 3 Ga and 1 Li neighbours). Its energy is taken from the orbital that it empties, in the distorted cell with that orbital filled, since r²SCAN would spread it out, and moves with the valence-band top from r²SCAN to HSE06.", "At a charge of −2, it has 6 O at 1.96 to 2.20 Å, where Ga had 6 O at 1.93 to 2.07 Å. At a charge of 0, it has 5 O at 1.86 to 2.12 Å, where Ga had 6 O at 1.93 to 2.07 Å (of which 1 O is now 2.36 Å away), and lies 0.3 Å off the site, and one O atom has moved 0.8 Å off its site, and two O have formed a bond of 1.51 Å. At a charge of +2, with two unpaired electrons and 80% of the atoms' spin on three O, it has 5 O at 1.80 to 2.13 Å, where Ga had 6 O at 1.93 to 2.07 Å (of which 1 O is now 2.33 Å away), and lies 0.6 Å off the site, and one O atom has moved 1.8 Å off its site, and two O have formed a bond of 1.33 Å. At a charge of −1 the defect has the localised hole. 74% of its orbital is on one O, with 10% on another O nearby. The first O's 3 bonds to Ga, of 1.87 to 1.98 Å, lengthen by between 0.07 and 0.13 Å, and its bond to Li, of 2.18 Å, lengthens by 0.34 Å. The O moves 0.20 Å relative to those neighbours.", "At a charge of −1 the defect can capture an electron from the conduction-band bottom, which frees 2.97 eV. The atoms then move, by 2.2 amu^½ Å in mass-weighted distance, and give 1.21 eV to phonons, so the emission peaks at 1.76 eV. Of that relaxation, 0.35 eV is the correction for the cell's size, mostly for the ions' polarisation beyond it. The motion and its forces are only those within the cell. By the forces that set off that motion, the phonons' mean energy is 56 meV, and so the Huang–Rhys factor is 21. That makes the band 0.61 eV wide at half its height in the cold, and 0.69 eV at 300 K. The two states' parabolas cross 0.64 eV up, which is the classical barrier to capture without light. Any error in HSE06's gap passes into these energies. Stiff modes rule the phonons' mean energy, so the Huang–Rhys factor is a lower bound. In our tests of an earlier version of this method in GaN, emission peaks were 0.15 to 0.9 eV too low, or 4 to 26% of its gap.", "These further numbers aren't settled. A state at a charge of +3 isn't counted, since this method can't put a further, loosely held hole on the same footing as the trapped first one. If it is counted, then by r²SCAN's own states, at +4, +3, +2, +1, 0, −1 and −2, without the trapped one, (+3/0) lies 0.72 eV above the valence-band top.", "By this method a hole also traps itself in the perfect crystal, by 0.56 eV, so no more than the rest of its depth binds it to the defect.", "These numbers aren't settled, and are only for information. Counted from the valence-band top, the runs put the level (0/−1) at 1.04 eV.", "The level (+2/0) lies inside r²SCAN's own valence band, and would leave the gap if it moved with that edge to HSE06's. By this method, the last hole at a charge of +2 is bound hardly more deeply, if at all, than one that traps itself in the perfect crystal, which gains 0.56 eV with its self-interaction avoided. So it may belong or pass to the host, and that charge may not be stable. HSE06 often makes so wide a gap too narrow, by a few tenths of an eV or, in the widest, by over 2 eV, so levels may lie further from one edge or both than is given, and one just inside the true gap may be missed. The edges' error also passes into the formation energies of charged states, and of those with a shallow or localised carrier.", "The formation energies count from the elements at 0 K, and not from a real growth, since a compound that limits that is held out so that predictions can be checked on it. So they don't tell how readily the defect forms, and may be below zero.", "Between the charges +2 and 0 this Li's Bader charge changes by only 0.01 e, so the carriers that make that difference probably lie mostly on the host's atoms.", "Between the charges 0 and −2 this Li's Bader charge changes by only 0.01 e, so the carriers that make that difference probably lie mostly on the host's atoms.", "This Li has no valence electron left to give once the defect's charge is −2, so at 0 the further holes are on the host's atoms."], "on HSE06": ["Our DFT code then relaxed the perfect cell and nine of the defect's structures in HSE06, on the same lattice. The perfect cell's atoms hardly moved. The valence-band top and the gap of 4.64 eV are HSE06's by our DFT code for the crystal's own cell, whose atoms were relaxed likewise, but on a k-mesh and with its symmetry kept. That hardly changed the gap.", "At a charge of +4, some of the holes are in a bond between the host's own O atoms. In HSE06 the lowest such bond that we found in the perfect crystal, calculated likewise, has its own level (+2/0) 0.39 eV above the valence-band top. The defect's state in HSE06 lies 0.09 eV higher than it would with such holes in such bonds far away (by that bond's energy in the first supercell), so they are taken as the host's, and that method counts no charge from +4 up. Whether a charge more positive than +3 is stable isn't known.", "At each structure's end our DFT code searched for a lower electronic state, with the net spin free. The atoms were held in that search, so it can miss a state that is lower only once they have moved. For the states that count it found none more than 0.03 eV lower.", "At a charge of +4 the defect was also relaxed from the structure and spin that it has in DD-RSH-CAM, which gave the state that counts, whose gain on relaxing is from there.", "With r²SCAN, VASP also relaxed the states that are stable or nearly so in a larger supercell, of 190 atoms whose images lie 13.3 Å apart, and corrected them likewise. That changed their energies by +0.08 eV at +2, +0.06 eV at +1, +0.07 eV at 0, −0.04 eV at −1 and −0.05 eV at −2. HSE06 wasn't run in that cell, and its energies at those charges are given the same changes. Any other charge takes the change of the nearest one that was repeated without a trapped carrier. Where its own hole is spread and not trapped, that state takes the change of the one without it.", "As the Fermi level rises through the gap, the defect's charge seems to go from +4 to +3, then 0, then −2. (+4/+3) isn't settled, and came out 0.02 eV above the valence-band top and 4.62 eV below the conduction-band bottom. (+3/0) lies 0.70 eV above the valence-band top and 3.94 eV below the conduction-band bottom. It takes more than one electron at once (negative U), and there the charge +2 lies 0.07 eV higher and +1 lies 0.19 eV higher. (0/−2) lies 1.45 eV above the valence-band top and 3.19 eV below the conduction-band bottom. It takes more than one electron at once (negative U), and there the charge −1 lies 0.22 eV higher.", "Counting from the valence-band top, the study from r²SCAN's energies, in the same gap, has (+2/0) at 0.70 eV; (0/−1) unsettled at 1.04 eV; (−1/−2) at 1.67 eV. That study's energy at a charge of −1 isn't plain r²SCAN's, whose self-interaction tends to spread a carrier. The trapped hole's energy is taken from its orbital, as calculated in the same structure without that carrier.", "At a charge of −2, it has 6 O at 1.97 to 2.22 Å, where Ga had 6 O at 1.93 to 2.07 Å. At a charge of 0, it has 5 O at 1.87 to 2.13 Å, where Ga had 6 O at 1.93 to 2.07 Å (of which 1 O is now 2.43 Å away), and lies 0.3 Å off the site, and one O atom has moved 0.9 Å off its site, and two O have formed a bond of 1.46 Å. At a charge of +3, with one unpaired electron and 70% of the atoms' spin on one O, it has 6 O at 1.78 to 2.12 Å, where Ga had 6 O at 1.93 to 2.07 Å, and lies 0.6 Å off the site, and one O atom has moved 2.0 Å off its site, and two O have formed a bond of 1.39 Å. At a charge of +4, it has 4 O at 1.83 to 1.93 Å, where Ga had 6 O at 1.93 to 2.07 Å (of which 2 O are now 2.47 to 2.54 Å away), and lies 0.8 Å off the site, and one O atom has moved 1.6 Å off its site, and two O have formed a bond of 1.42 Å.", "The defect's own relaxation in HSE06 gained 0.05 eV at +4, 0.25 eV at +3, 0.18 eV at +2, 0.15 eV at +1, 0.05 eV at 0, 0.40 eV at −1 and 0.02 eV at −2. With self-interaction taken out, the study in r²SCAN traps a hole 1.67 eV from the valence-band top, at a charge of −1. Methods can differ by half an eV or more on such a carrier, even on one structure.", "The following capture's numbers are only for information, and aren't settled, since one of its two states isn't counted as stable. At a charge of 0 the defect can capture an electron from the conduction-band bottom, which frees 2.97 eV. The atoms then move, by 6.1 amu^½ Å in mass-weighted distance, and give 3.98 eV to phonons, which is more than that, so it gives off no light. Of that relaxation, 0.26 eV is the correction for the cell's size, mostly for the ions' polarisation beyond it. The motion and its forces are only those within the cell. By the forces that set off that motion, the phonons' mean energy is 33 meV, and so the Huang–Rhys factor is 120. The two states' parabolas cross 0.06 eV up, which is the classical barrier to capture without light. Any error in HSE06's gap passes into these energies. This capture is at the level (0/−1), 1.67 eV above the valence-band top and 2.97 eV below the conduction-band bottom. That isn't among the levels above, since the state at a charge of −1 misses being stable by 0.22 eV where it comes nearest. In that state, with one unpaired electron and 71% of the atoms' spin on one O, it has 6 O at 1.96 to 2.24 Å, where Ga had 6 O at 1.93 to 2.07 Å.", "That near the valence-band top, and at so high a charge, (+4/+3) may not lie in the gap at all, given the error of the correction for the cell's size.", "HSE06 often makes so wide a gap too narrow, by a few tenths of an eV or, in the widest, by over 2 eV, so levels may lie further from one edge or both than is given, and one just inside the true gap may be missed.", "The search can miss holes that are trapped on separate anions, and the hybrid was given a further start for them only where its notes say so, on one choice of atoms. So a state with several holes may lie lower than any here, by some tenths of an eV or more, which would move or add levels on the valence band's side.", "At a charge of +3, some of the holes are in a bond between the host's own O atoms. In HSE06 the lowest such bond that we found in the perfect crystal, calculated likewise, has its own level (+2/0) 0.39 eV above the valence-band top. To move two of the defect's holes into one far away would cost 0.71 eV at +3 (by that bond's energy in the first supercell). The perfect crystal wasn't tried with several such bonds, which may attract each other, so a level at which a second one forms may still be the host's.", "This Li has no valence electron left to give once the defect's charge is −2, so at 0 and +4 the further holes are on the host's atoms."], "on DD-RSH-CAM": ["Our DFT code then relaxed the perfect cell and eight of the defect's structures in DD-RSH-CAM, on the same lattice. The perfect cell's atoms hardly moved. The valence-band top and the gap of 5.89 eV are DD-RSH-CAM's by our DFT code for the crystal's own cell, whose atoms were relaxed likewise, but on a k-mesh and with its symmetry kept. That hardly changed the gap. DD-RSH-CAM's share of exact exchange falls from 100% at short range to 25% at long range, which is the inverse of the crystal's electronic permittivity, and is half way between at 0.3 Å.", "At a charge of +4, some of the holes are in a bond between the host's own O atoms. In DD-RSH-CAM the lowest such bond that we found in the perfect crystal, calculated likewise, has its own level (+2/0) 1.29 eV above the valence-band top. The defect's state in DD-RSH-CAM lies 0.05 eV higher than it would with such holes in such bonds far away (by that bond's energy in the first supercell), so they are taken as the host's, and that method counts no charge from +4 up. Whether a charge more positive than +3 is stable isn't known.", "At each structure's end our DFT code searched for a lower electronic state, with the net spin free. The atoms were held in that search, so it can miss a state that is lower only once they have moved. For the states that count it found none more than 0.03 eV lower.", "With r²SCAN, VASP also relaxed the states that are stable or nearly so in a larger supercell, of 190 atoms whose images lie 13.3 Å apart, and corrected them likewise. That changed their energies by +0.08 eV at +2, +0.06 eV at +1, +0.07 eV at 0, −0.04 eV at −1 and −0.05 eV at −2. DD-RSH-CAM wasn't run in that cell, and its energies at those charges are given the same changes. Any other charge takes the change of the nearest one that was repeated without a trapped carrier. Where its own hole is spread and not trapped, that state takes the change of the one without it.", "As the Fermi level rises through the gap, the defect's charge seems to go from +4 to +3, then 0, then −2. (+4/+3) isn't settled, and came out 0.96 eV above the valence-band top and 4.93 eV below the conduction-band bottom. (+3/0) lies 1.65 eV above the valence-band top and 4.24 eV below the conduction-band bottom. It takes more than one electron at once (negative U), and there the charge +2 lies 0.03 eV higher and +1 lies 0.11 eV higher. (0/−2) lies 2.32 eV above the valence-band top and 3.57 eV below the conduction-band bottom. It takes more than one electron at once, but there the charge −1 lies 0.02 eV higher, so near that a negative U isn't shown.", "Counting from the valence-band top, the study from r²SCAN's energies, in HSE06's gap of 4.6 eV, has (+2/0) at 0.70 eV; (0/−1) unsettled at 1.04 eV; (−1/−2) at 1.67 eV. That puts (+2/0) 3.93 eV and (−1/−2) 2.97 eV below HSE06's conduction-band bottom. That study's energy at a charge of −1 isn't plain r²SCAN's, whose self-interaction tends to spread a carrier. The trapped hole's energy is taken from its orbital, as calculated in the same structure without that carrier.", "At a charge of −2, it has 6 O at 1.99 to 2.25 Å, where Ga had 6 O at 1.93 to 2.07 Å. At a charge of 0, it has 5 O at 1.89 to 2.14 Å, where Ga had 6 O at 1.93 to 2.07 Å (of which 1 O is now 2.46 Å away), and lies 0.3 Å off the site, and one O atom has moved 0.9 Å off its site, and two O have formed a bond of 1.45 Å. At a charge of +3, with one unpaired electron and 84% of the atoms' spin on one O, it has 6 O at 1.78 to 2.15 Å, where Ga had 6 O at 1.93 to 2.07 Å, and lies 0.6 Å off the site, and one O atom has moved 2.0 Å off its site, and two O have formed a bond of 1.39 Å. At a charge of +4, it has 4 O at 1.83 to 1.96 Å, where Ga had 6 O at 1.93 to 2.07 Å (of which 2 O are now 2.48 to 2.53 Å away), and lies 0.8 Å off the site, and one O atom has moved 1.7 Å off its site, and two O have formed a bond of 1.41 Å.", "The defect's own relaxation in DD-RSH-CAM gained 2.98 eV at +4, 0.56 eV at +3, 0.28 eV at +2, 0.28 eV at +1, 0.11 eV at 0, 0.09 eV at −1 and 0.06 eV at −2. With self-interaction taken out, the study in r²SCAN traps a hole 1.67 eV from the valence-band top, at a charge of −1. Methods can differ by half an eV or more on such a carrier, even on one structure.", "The following capture's numbers are only for information, and aren't settled, since one of its two states isn't counted as stable. At a charge of 0 the defect can capture an electron from the conduction-band bottom, which frees 3.55 eV. Its luminescence isn't settled, since a carrier has a wide orbital, which in so small a cell gains too much by exchange with itself, so these numbers are only for information. The atoms then move, by 5.9 amu^½ Å in mass-weighted distance, and give 4.35 eV to phonons, which is more than that, so it gives off no light. Of that relaxation, 0.26 eV is the correction for the cell's size, mostly for the ions' polarisation beyond it. The motion and its forces are only those within the cell. By the forces that set off that motion, the phonons' mean energy is 22 meV, and so the Huang–Rhys factor is 201. The two states' parabolas cross 0.04 eV up, which is the classical barrier to capture without light. Any error in DD-RSH-CAM's gap passes into these energies. This capture is at the level (0/−1), 2.34 eV above the valence-band top and 3.55 eV below the conduction-band bottom. That isn't among the levels above, since the state at a charge of −1 misses being stable by 0.02 eV where it comes nearest. In that state, with one unpaired electron and 86% of the atoms' spin on one O, it has 4 O at 1.88 to 2.29 Å, where Ga had 6 O at 1.93 to 2.07 Å (of which 2 O are now 2.33 to 2.54 Å away), and lies 0.3 Å off the site.", "In our tests on oxides of Zn, Cd or main-group metals, DD-RSH-CAM's gap was usually wider than the measured one, in nine of them by 0.7 eV on average. So this gap may be too wide, and levels may lie nearer one edge or both than is given.", "The search can miss holes that are trapped on separate anions, and the hybrid was given a further start for them only where its notes say so, on one choice of atoms. So a state with several holes may lie lower than any here, by some tenths of an eV or more, which would move or add levels on the valence band's side.", "At a charge of +3, some of the holes are in a bond between the host's own O atoms. In DD-RSH-CAM the lowest such bond that we found in the perfect crystal, calculated likewise, has its own level (+2/0) 1.29 eV above the valence-band top. To move two of the defect's holes into one far away would cost 0.72 eV at +3 (by that bond's energy in the first supercell). The perfect crystal wasn't tried with several such bonds, which may attract each other, so a level at which a second one forms may still be the host's.", "This Li has no valence electron left to give once the defect's charge is −2, so at 0 and +4 the further holes are on the host's atoms."]}, "run_times": ["HSE06 single point, with a search for lower states, in our DFT code (80 atoms): 11 s on one H200.", "HSE06 relaxation, with a search for lower states, in our DFT code, 10 runs (80 atoms): 208 to 2,656 s each on 8 vCPUs (AMD EPYC, Intel Xeon).", "HSE06 band edges of the host in our DFT code (10 atoms): 11 s on 16 vCPUs (AMD EPYC).", "HSE06 relaxation of the host's own cell in our DFT code (10 atoms): 19 s on 8 vCPUs (AMD EPYC).", "DD-RSH-CAM single point, with a search for lower states, in our DFT code (80 atoms): 27 s on one H200.", "DD-RSH-CAM relaxation, with a search for lower states, in our DFT code (80 atoms): 17 s on one H200.", "DD-RSH-CAM band edges of the host in our DFT code (10 atoms): 16 s on 16 vCPUs (AMD EPYC).", "DD-RSH-CAM relaxation of the host's own cell in our DFT code (10 atoms): 51 s on 8 vCPUs (AMD EPYC).", "DD-RSH-CAM band edges of the host in our DFT code (10 atoms): 34 s on 8 vCPUs (AMD EPYC).", "DD-RSH-CAM relaxation, with a search for lower states, in our DFT code, 10 runs (80 atoms): 658 to 7,809 s each on 8 vCPUs (AMD EPYC, Intel Xeon).", "HSE06 single point, with a search for lower states, in our DFT code (80 atoms): 372 s on 8 vCPUs (Intel Xeon).", "DD-RSH-CAM single point, with a search for lower states, in our DFT code (80 atoms): 1,321 s on 8 vCPUs (Intel Xeon).", "HSE06 single point of a reference in our DFT code, 2 runs (1 to 4 atoms): 10 to 37 s each on 8 vCPUs (AMD EPYC).", "r²SCAN single point, with a search for lower states, in our DFT code, 5 runs (80 atoms): 39 to 325 s each on 8 vCPUs (AMD EPYC, Intel Xeon).", "r²SCAN single point of a reference in our DFT code, 2 runs (1 to 4 atoms): 3 to 4 s each on 8 vCPUs (AMD EPYC)."]}